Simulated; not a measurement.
{"formula": "ZnIn4P4S", "space_group": "R3m", "property": "Seebeck coefficient against doping and temperature", "of": {"carriers": "electrons"}, "method": {"name": "Boltzmann equation at a constant relaxation time, on r²SCAN's bands with spin–orbit coupling and without rVV10", "program": "The DFT code and BoltzTraP2 26.3.1", "known_error": "In our tests on 18 doped crystals with gaps under 1 eV in r²SCAN, it missed 76 measured coefficients by 24 μV/K in the median, and nine in ten by under 100. Our checks add no k-points between the lines that a note describes, so a value can occasionally be off by several times what they show, above all where many bands cross near an edge, as in a supercell."}, "notes": ["Each mass is that of one parabolic band with as many electrons and the same conductivity or Seebeck coefficient.", "The values without an axis are for grains of all orientations side by side.", "While one sign of carrier conducts, the coefficient depends on how the relaxation time changes with energy, and not on its length. The second set of values has scattering in proportion to the density of states, which in doped crystals missed measurements by more, nearly always falling short, and sometimes had the wrong sign.", "Doping only moves the Fermi level in the static crystal's bands, which is crude at 10²¹ per cm³. Phonon drag and polarons are left out, and whether the crystal can be so doped or so heated isn't calculated."], "caution": "Some of these results are doubtful; see the notes after them.", "structure": {"cell": {"a": 4.113, "c": 50.026}, "sites": [["Zn", "3a", 0, 0, 0], ["In", "3a", 0, 0, 0.2001], ["In", "3a", 0, 0, 0.3966], ["In", "3a", 0, 0, 0.6015], ["In", "3a", 0, 0, 0.7983], ["P", "3a", 0, 0, 0.0461], ["P", "3a", 0, 0, 0.2513], ["P", "3a", 0, 0, 0.4478], ["P", "3a", 0, 0, 0.8495], ["S", "3a", 0, 0, 0.6516]], "relaxed_in": "r²SCAN+rVV10", "starting_structure": "a calculated one, made by putting other elements into a structure from the Materials Project or the Crystallography Open Database and relaxing it with the learned potential PET-OMat"}, "values": {"net_doping_per_cm3": [1e+18, 1e+19, 1e+20, 1e+21], "seebeck_coefficient_microvolt_per_K": {"300 K": [-213, -73, -22, null], "600 K": [-305, -134, -45, null], "900 K": [-364, -183, -73, null]}, "seebeck_coefficient_with_scattering_by_density_of_states_microvolt_per_K": {"300 K": [-164, -36, 1, null], "600 K": [-245, -78, 1, null], "900 K": [-296, -116, -3, null]}, "seebeck_coefficient_by_axis_microvolt_per_K": {"a": {"300 K": [-213, -72, -23, null], "600 K": [-304, -133, -48, null], "900 K": [-364, -183, -80, null]}, "c": {"300 K": [-214, -74, -20, null], "600 K": [-307, -135, -38, null], "900 K": [-365, -183, -60, null]}}, "conductivity_over_relaxation_time_1e18_per_ohm_m_s": {"300 K": [0.24, 2.0, 12, null], "600 K": [0.21, 1.9, 12, null], "900 K": [0.19, 1.7, 11, null]}, "conductivity_over_relaxation_time_by_axis_1e18_per_ohm_m_s": {"a": {"300 K": [0.24, 2.0, 12, null], "600 K": [0.21, 1.9, 12, null], "900 K": [0.19, 1.7, 11, null]}, "c": {"300 K": [0.24, 2.1, 12, null], "600 K": [0.22, 2.0, 12, null], "900 K": [0.19, 1.8, 11, null]}}, "undoped_seebeck_coefficient_microvolt_per_K": {"600 K": -612, "900 K": -403}, "undoped_seebeck_coefficient_with_scattering_by_density_of_states_microvolt_per_K": {"600 K": -823, "900 K": -547}, "undoped_seebeck_coefficient_by_axis_microvolt_per_K": {"a": {"600 K": -497, "900 K": -315}, "c": {"600 K": -892, "900 K": -615}}, "undoped_conductivity_over_relaxation_time_1e18_per_ohm_m_s": {"600 K": 0.00025, "900 K": 0.01}, "undoped_conductivity_over_relaxation_time_by_axis_1e18_per_ohm_m_s": {"a": {"600 K": 0.00026, "900 K": 0.011}, "c": {"600 K": 0.00022, "900 K": 0.0091}}, "undoped_carriers_of_each_sign_per_cm3": {"600 K": 990000000000000.0, "900 K": 4.6e+16}, "fermi_level_above_the_conduction_band_bottom_eV": {"300 K": [0.01, 0.14, 0.48, null], "600 K": [-0.05, 0.12, 0.47, null], "900 K": [-0.13, 0.08, 0.45, null]}, "conductivity_mass_in_electron_masses": {"300 K": [0.12, 0.14, 0.23, null], "600 K": [0.13, 0.15, 0.24, null], "900 K": [0.15, 0.16, 0.25, null]}, "seebeck_mass_in_electron_masses": {"300 K": [0.11, 0.12, 0.16, null], "600 K": [0.11, 0.12, 0.16, null], "900 K": [0.12, 0.13, 0.18, null]}, "highest_power_factor_over_relaxation_time_1e10_W_per_m_K2_s": {"300 K": 1.3, "600 K": 3.4, "900 K": 6.4}, "doping_at_that_power_factor_per_cm3": {"300 K": 3e+18, "600 K": 1e+19, "900 K": 1e+20}, "seebeck_coefficient_at_that_power_factor_microvolt_per_K": {"300 K": -132, "600 K": -136, "900 K": -70}, "with_a_coefficient_of_at_least_100_microvolt_per_K": {"highest_power_factor_over_relaxation_time_1e10_W_per_m_K2_s": {"900 K": 6.2}, "doping_at_that_power_factor_per_cm3": {"900 K": 2e+19}, "seebeck_coefficient_at_that_power_factor_microvolt_per_K": {"900 K": -132}}, "gap_of_these_bands_eV": 0.98}, "ground_state": {"method": "r²SCAN+rVV10", "program": "dft", "energy_above_hull_meV_per_atom": 38, "magnetic_order": "none"}, "notes_on_the_results": {"notes": ["The bands have a gap of 0.98 eV, against a gap of 1.02 eV without spin–orbit coupling.", "The sums count the calculated bands' states within 1.2 eV of the band edges, with BoltzTraP2's limit on the Fermi function's argument (fd._FD_XMAX) set to 60. For the second set, our script finds the mean squared velocity at each energy in bins of 0.005 meV, on up to eight randomly shifted k-meshes.", "BoltzTraP2 interpolated the bands from 558 k-points that symmetry leaves distinct, and misses further points near the edges by about 1 meV. The crystal's lattice planes lie up to 16.7 Å apart, so each k-point near a band edge was put on a line of 16 across the zone, at right angles to those planes. As a check, the sums were repeated with lines of half as many, and with a Fourier series that is smoother from one line to the next, each time with other random shifts. That changes the given tables of Seebeck coefficients and conductivities by 3% or less, with a coefficient's size taken as at least 86 μV/K and at most 500.", "The undoped values hang on the gap, and the coefficient above all on the assumption that electrons and holes have the same relaxation time. At 600 and 900 K they hold only for a perfect crystal, since a real one's defects can outnumber so few carriers. At 300 K so few carriers cross the gap that they aren't given.", "A null Seebeck coefficient at one doping is where the Fermi level would lie over 0.5 eV beyond the gap, which wasn't calculated.", "The highest power factor is sought among the dopings of 10¹⁷ to 10²¹ per cm³ that give the coefficient the carriers' own sign, and leave the Fermi level within 0.5 eV of the gap. At 900 K it is still rising at one of those limits. At 900 K its coefficient is under 100 μV/K in size, so the carriers' own conduction of heat would leave a poor thermoelectric.", "The remaining notes are on the crystal's structure and ground state.", "At its size, the gap in r²SCAN+rVV10 is typically 20 to 40% too narrow, by our tests, and can be under half the real one."]}, "run_times": {"this_property": ["r²SCAN single point, 2 runs (10 atoms): 6 s (49 k-points) and 13 s (196 k-points) on 4 vCPUs (AMD EPYC).", "r²SCAN single point with band energies, 2 runs (10 atoms, 49 k-points): 6 s (bands at 3 k-points) and 11 s (bands at 28 k-points) on 4 vCPUs (AMD EPYC).", "r²SCAN+SOC single point with band energies, 4 runs (10 atoms, 49 k-points): from 11 s (bands at 12 k-points) to 17 s (bands at 37 k-points) on 16 vCPUs (AMD EPYC), summing to 59 s.", "r²SCAN+SOC single point with band energies, 2 runs (10 atoms, 49 k-points, bands at 236 k-points): 2.6 to 3.4 min each on 16 vCPUs (Intel Xeon).", "BoltzTraP2, band interpolation and Boltzmann transport, 3 runs (10 atoms, 26 bands): from 56 s (558 irreducible k-points) to 67 s (290 irreducible k-points) on 4 vCPUs (AMD EPYC), summing to 3.1 min.", "Together these used 2.1 vCPU-hours."]}}